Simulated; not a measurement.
{"formula": "RbMoO3(IO3)", "space_group": "Pna2_1", "property": "point defect", "of": {"defect": "Nb on Mo's site"}, "method": {"name": "DD-RSH-CAM supercell at one k-point, with the atoms held where r²SCAN left them after a search in PBEsol, and corrected for its size", "program": "VASP 6.6.1, with our DFT code for the band gap and the permittivities, and pydefect 0.10.1 for the correction", "known_error": "Four deep acceptors' levels were 0.4 to 1.2 eV deeper than measured."}, "notes": ["Charges from +1 to −1 were calculated, in a supercell of 72 atoms whose images lie 10.7 Å apart. There, at one mean-value k-point, away from Γ, VASP relaxed nine defect structures with PBEsol, and then, with r²SCAN, the best at each charge that the defect held. A relaxation stops, often at its first step in the second functional, once it is predicted to gain under 4 meV more in the first or 8 meV in the second, and that gain is counted. One that runs out of steps may have up to 50 meV left. The size correction (after Kumagai and Oba) uses a static permittivity of 9 to 22 by axis.", "Where Nb has a partly filled d or f shell, its levels are less sure, since its structures and spins come from semilocal functionals, and a hybrid too can misplace such a shell.", "This Nb has no valence electron left to give once the defect's charge is −1, so at +1 the further holes are on the host's atoms. Only the nearest neighbours are listed, so longer bonds may be left out.", "The remaining notes are on the crystal's structure and ground state.", "The gap in r²SCAN is typically 20 to 30% too narrow, by our tests."], "caution": "Some of these results are doubtful; see the notes after them.", "structure": {"cell": {"a": 7.744, "b": 10.315, "c": 7.38}, "sites": [["Rb", "4a", 0.0198, 0.1193, 0], ["Mo", "4a", 0.0073, 0.4697, 0.2326], ["I", "4a", 0.2219, 0.7407, 0.0678], ["O", "4a", 0.0611, 0.5183, 0.9744], ["O", "4a", 0.0717, 0.1556, 0.5623], ["O", "4a", 0.1319, 0.6516, 0.6687], ["O", "4a", 0.1359, 0.6596, 0.2705], ["O", "4a", 0.2016, 0.3916, 0.2653], ["O", "4a", 0.2193, 0.39, 0.684]], "relaxed_in": "r²SCAN", "starting_structure": "a measured one from the Crystallography Open Database"}, "values": {"host_band_gap_eV": 5.12, "stable_charges": null, "transition_levels": [{"charges": "+1/0", "above_valence_band_eV": null, "below_conduction_band_eV": null}, {"charges": "0/-1", "above_valence_band_eV": 2.42, "below_conduction_band_eV": 2.71}]}, "ground_state": {"method": "r²SCAN", "program": "our DFT code", "energy_above_hull_meV_per_atom": 0, "magnetic_order": "none"}, "notes_on_the_results": {"notes": ["VASP then ran DD-RSH-CAM on four of the defect's structures and on the perfect cell, with the atoms held. Those are the states that were stable in r²SCAN or might become so, with any other spin that lay lowest in PBEsol but that neither of the two could hold, and the hybrid hasn't tested any other charge. The valence-band top is the perfect cell's highest level, moved by r²SCAN's step from its k-point to the true top, and the gap of 5.1 eV is DD-RSH-CAM's by our DFT code. These values leave out spin–orbit coupling, which hardly changes the ground state's gap. DD-RSH-CAM's share of exact exchange falls from 100% at short range to 26% at long range, which is the inverse of the crystal's electronic permittivity, and is half way between at 0.4 Å. Where a band edge is made of d levels whose shell isn't full, DD-RSH-CAM's gap can be far too wide: by 1 to 3 eV in the monoxides from MnO to NiO (Liu et al., 2020, J. Phys.: Condens. Matter 32, 015502). In our tests it is 0.7 eV too wide in TiO₂, whose shell is empty, and in LiCoO₂, whose cobalt has no moment, it is 6.5 eV where HSE06 gives 4.2.", "The study in r²SCAN has these doubts. At a charge of +1, but for the move of the valence-band top to HSE06's, holes are bound hardly more deeply than in the perfect crystal, if at all, and may lie on the host. So that charge isn't counted. Whether a charge more positive than −1 is stable isn't known, since that turns on an energy that this method can't give. The hybrid ran only on its structures, so a level beside a charge of +1 isn't settled here either.", "As the Fermi level rises through the gap, the defect's charge seems to go from +1 to 0, then −1. (+1/0) isn't settled, and came out 1.85 eV above the valence-band top and 3.27 eV below the conduction-band bottom. (0/−1) lies 2.42 eV above the valence-band top and 2.71 eV below the conduction-band bottom.", "Counting from the valence-band top, the study from r²SCAN's energies, in HSE06's gap of 3.8 eV, has (+1/−1) at 1.30 eV. That puts (+1/−1) 2.46 eV below HSE06's conduction-band bottom. Not all of that study's levels are settled.", "At a charge of −1, it has 4 O at 1.79 to 2.08 Å, where Mo had 4 O at 1.72 to 2.01 Å. At a charge of 0, with one unpaired electron and 56% of the atoms' spin on one O, it has 5 O at 1.79 to 2.18 Å, where Mo had 5 O at 1.72 to 2.30 Å. At a charge of +1, it has 4 O at 1.77 to 2.05 Å, where Mo had 4 O at 1.72 to 2.01 Å, and 3 O atoms have moved 0.7 to 0.9 Å off their sites.", "At a charge of 0, DD-RSH-CAM leaves a force of 2.9 eV/Å, net of any in the perfect cell, on an atom, so that state might gain up to some tenths of an eV by relaxing."]}, "run_times": {"this_property": ["Our DFT code, r²SCAN DFPT permittivity and Born charges with their ground state (36 atoms, 36 k-points, further k-points of its own for the field's response): 66 s on 16 vCPUs (Intel Xeon).", "Our DFT code, RPA@r²SCAN dielectric matrix at one q-point with its ground state (36 atoms, 2 k-points, 2,460 empty bands, 100 eV screening cutoff): 2.0 min on 16 vCPUs (AMD EPYC).", "Our DFT code, DD-RSH-CAM single point (36 atoms, 3×3×3 k-mesh): 4.1 min on 32 vCPUs (Intel Xeon).", "Our DFT code, DD-RSH-CAM's screened stand-in single point with band energies (36 atoms, 3×3×3 k-mesh, bands at 2 k-points): 4.0 min on 32 vCPUs (Intel Xeon).", "Our DFT code, r²SCAN single point (36 atoms, 3×3×3 k-mesh): 49 s on 4 vCPUs (Intel Xeon).", "Our DFT code, HSE06 single point with band energies (36 atoms, 3×3×3 k-mesh, bands at 2 k-points): 3.5 min on 32 vCPUs (Intel Xeon).", "Our DFT code, r²SCAN single point with band energies (36 atoms, 32 k-points, bands at 4 k-points): 21 s on 16 vCPUs (Intel Xeon).", "Our DFT code, r²SCAN DFPT Γ-point phonons, permittivity and Born charges with their ground state (36 atoms, 36 k-points, further k-points of its own for the field's response): 7.3 min on 16 vCPUs (Intel Xeon).", "pydefect, finite-size charge corrections, 20 runs: 2 to 4 s each on 4 vCPUs, summing to 45 s.", "Its runs, timed or not, include those on the perfect crystal, and the semilocal search for the defect's structures."]}}